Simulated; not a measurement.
{"formula": "Co2MoAl", "space_group": "P4/mmm", "property": "magnetic ground state among collinear orders", "method": {"name": "r²SCAN", "program": "dft", "known_error": "On metals of V to Ni other than oxides and halides in our tests, it told rightly whether a magnet has a net moment or is an antiferromagnet in 82 of 96, made strong magnets' net moments 14% too large on average, and gave moments to 13 of 22 that have no magnetic order. Its competing phases and elements may have used any of our builds. Put on one zero, their energies agreed within 0.13 meV per atom in nine of ten, but about one magnetic run in fifty ended in another state."}, "notes": ["The moments are spins alone, and a site's is that within a sphere whose radius is about 0.4 of its atom's shortest bond.", "r²SCAN puts the magnetic metals Cr, Fe and Co too low in energy beside many of their compounds, so one that has been made can seem unstable, most of all where that element is among its competing phases.", "Plain r²SCAN's moments in the antiferromagnetic metals that we tested were about right where the measured ones are large, but 1 to 2 μB too high where those are about 2 μB or less. Plain r²SCAN also gives moments, small or large, to many metals that have no magnetic order."], "caution": "Some of these results are doubtful; see the notes after them.", "structure": {"cell": {"a": 2.754, "c": 6.518}, "sites": [["Co", "2g", 0, 0, 0.2665], ["Mo", "1c", 0.5, 0.5, 0], ["Al", "1d", 0.5, 0.5, 0.5]], "relaxed_in": "r²SCAN", "starting_structure": "a calculated one from the Alexandria database"}, "values": {"magnetic_order": "antiferromagnetic", "kind_of_order_is_decided_in_this_method": true, "net_moment_μB_per_formula_unit": 0.0, "site_moments_μB": {"Co": [1.21, -1.21]}, "list_of_orders": [{"order": "the ground state's order (spins opposed in all of the Co–Co pairs at 2.75 Å, none at 3.04 Å and all at 3.47 Å)", "energy_meV_per_magnetic_atom": -105}, {"order": "spins opposed in all of the Co–Co pairs at 2.75 Å, none at 3.04 Å and none at 3.47 Å", "energy_meV_per_magnetic_atom": -81}, {"order": "spins opposed in all of the Co–Co pairs at 2.75 Å, all at 3.04 Å and all at 3.47 Å", "energy_meV_per_magnetic_atom": -55}, {"order": "spins opposed in none of the Co–Co pairs at 2.75 Å, none at 3.04 Å and all at 3.47 Å (0.7 μB on Co)", "energy_meV_per_magnetic_atom": -14.3}, {"order": "no moments", "energy_meV_per_magnetic_atom": 0}]}, "ground_state": {"method": "r²SCAN", "program": "dft", "energy_above_hull_meV_per_atom": 59}, "notes_on_the_results": {"notes": ["By their coarse meshes of k-points, the list's energies can be several meV off.", "Spins are opposed in all of the Co–Co pairs at 2.75 Å and in none at 3.04 Å.", "This is the lowest state found from 21 collinear starts. The list's distances and energies, per Co, are from rougher runs with fewer k-points, on one structure close to the final one. With the two compared states relaxed and with the full k-points, this state lies 69 meV per Co below the state without moments. The list leaves out further states, from −3.6 up."]}}